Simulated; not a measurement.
{"formula": "ZrVGe", "space_group": "P4/nmm", "property": "optical response and colour of a metal", "method": {"name": "r²SCAN", "program": "dft", "known_error": "In our tests on 21 metals, its reflectance near 633 nm missed the measured one by 4 percentage points in the median, but by 19 to 28 in copper, TiN and AuAl₂, and in an earlier test by 38 in VN."}, "notes": ["The spectrum is that of independent particles, without local fields or spin–orbit coupling. The free electrons' damping isn't calculated, but taken as 0.1 eV. The transitions between bands are smeared by 0.1 eV, and their lifetimes, which would smooth peaks and dips, are left out.", "A reflectance is a flat surface's at normal incidence, and the colour is that of its mirror reflection in daylight. They and ε are means over polarisations. The film is free-standing and has that mean ε, and the sunlight is AM1.5G. The sphere is far smaller than the wavelength, and a value for a range is a mean over photon energy.", "These are the figures of the magnetic order that is given, and can change much with that order. The plasma energy and colour can be far off if the moments are false.", "The lowest plasmon is taken as the first energy at which ε₁ rises through zero with an ε₂ under 2, or under 5 if that zero is sharp. The strongest peak of energy loss can lie far higher. Over 8 eV ε₁ often grazes zero, so the plasmon can be many eV wide, and another zero could have counted. Its energy hasn't been tested against measurement."], "caution": "The crystal's structure or ground state is in some doubt; see the notes after the results.", "structure": {"origin_choice": 2, "cell": {"a": 3.728, "c": 7.335}, "sites": [["Zr", "2c", 0.25, 0.25, 0.3609], ["V", "2a", 0.75, 0.25, 0], ["Ge", "2c", 0.25, 0.25, 0.7514]], "relaxed_in": "r²SCAN", "starting_structure": "a calculated one from the Open Quantum Materials Database"}, "values": {"unscreened_plasma_energy_of_free_electrons_eV": 3.21, "least_unscreened_plasma_energy_over_polarisations_eV": 1.94, "polarisation_of_plasmon_and_onset": "across c", "lowest_plasmon_eV": 17.97, "interband_onset_eV": null, "reflectance_percent": {"450 nm": 54, "550 nm": 53, "633 nm": 54, "650 nm": 54}, "permittivity_at_633_nm": {"ε1": 3.1, "ε2": 23}, "interband_ε2": {"0.5 eV": 40, "0.75 eV": 30, "1 eV": 28, "1.25 eV": 32, "1.5 eV": 29, "2 eV": 22, "3 eV": 13, "5 eV": 9.0}, "colour_CIELAB": {"L*": 78, "a*": 1, "b*": 1, "C*": 1}, "sunlight_absorbed_by_an_opaque_piece_percent": 45, "daylight_through_a_10_nm_film_percent": 21, "width_of_hyperbolic_range_eV": 0.0, "absorption_of_a_small_sphere_in_water_um2_per_um3": {"400 to 700 nm": 14, "700 to 1350 nm": 4.3}, "mean_interband_ε2_from_800_to_2500_nm": 31}, "ground_state": {"method": "r²SCAN", "program": "dft", "energy_above_hull_meV_per_atom": 0, "magnetic_order": "antiferromagnetic"}, "notes_on_the_results": {"notes": ["The free electrons' plasma energy is 3.21 eV (3.7 across c and 1.9 along c). The plasmon is given for light polarised across c, where the crystal conducts best. That polarisation's ε₁ first rises through zero at 0.75 eV, but with an ε₂ of 28 that is too damped to count as a plasmon. The lowest zero that is sharp, or has little loss, is the plasmon at 17.97 eV.", "Up to 8 eV, the mean ε₂ of the transitions between bands has a local peak of 9.9 at 7.4 eV. For light polarised across c, the ε₂ of the transitions between bands is already over 1 at 0.3 eV, the lowest energy that is looked at, so no onset is given. A clear window, in which it stays under 1 just above the plasmon, is looked for only where the plasmon lies under 5 eV.", "At 633 nm, by axis, ε is 7.3 + 22i across c and −5.4 + 25i along c. Depending on the polarisation, it reflects 51% across c and 61% along c, a contrast of 10 points.", "The absorption of a small sphere of it in water has no strong, clear peak between 0.5 and 5 eV, but rises to 51 μm² per μm³ by 5 eV. The sphere's plasmon needs ε₁ near −3.5 and a small ε₂.", "From 4.56 eV to 5.65 eV, ε₁ is negative for one polarisation and positive for another, and that is the widest of several such stretches. But to count as hyperbolic it has to be larger in size than ε₂ in both, and no such range is 0.05 eV wide. Within that stretch it comes nearest at 5.04 eV, where ε is −2.3 + 9.3i across c and 2.5 + 7.4i along c.", "The remaining notes are on the crystal's structure and ground state.", "Only some starts reach its moments, and DFT often gives such a metal moments that the real one lacks, so this one's may not be real."]}, "run_times": {"this_property": ["r²SCAN single point with independent-particle optics (12 atoms, 484 k-points, 242-point k-mesh for the optics, 181 bands, k·p interpolation between the k-points, spin-polarised): 97 s on 16 vCPUs (AMD EPYC)."]}}